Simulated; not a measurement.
{"formula": "LaAu3", "space_group": "Fm-3m", "property": "Bader charges", "method": {"name": "r²SCAN, with Bader's analysis of the density", "program": "our DFT code", "known_error": "In our tests on over 100 crystals, our DFT code's and VASP's mean charges of an element differed by 0.01 e in the median, and by about 0.3 e at most, in perchlorates, where our DFT code's match a calculation with all the electrons."}, "notes": ["Sites are numbered by element in the order of the structure's list, and are given only where an element's atoms differ by 0.05 e or more.", "A Bader charge is not an oxidation state: in a salt it's usually smaller, and in an alloy it also counts how the atoms share the space.", "Our own script averages the atoms' charges, and gives any maximum of the density on a bond between two like atoms of a non-metal or metalloid to those atoms.", "Electrons between the atoms, as in an electride, count as an atom's unless the density has a maximum there.", "The values leave out spin–orbit coupling."], "caution": "The crystal's structure or ground state is in some doubt; see the notes after the results.", "structure": {"cell": {"a": 7.102}, "sites": [["La", "4a", 0, 0, 0], ["Au", "4b", 0.5, 0.5, 0.5], ["Au", "8c", 0.25, 0.25, 0.25]], "relaxed_in": "r²SCAN", "starting_structure": "a calculated one from the Alexandria database"}, "values": {"mean_charges_e": {"La": 1.71, "Au": -0.57}, "charges_of_unlike_sites_e": {"Au1": -0.42, "Au2": -0.65}, "mean_basin_volumes_Å3": {"La": 19.6, "Au": 23.3}}, "ground_state": {"method": "r²SCAN", "program": "our DFT code", "energy_above_hull_meV_per_atom": 69, "magnetic_order": "none"}, "notes_on_the_results": {"notes": ["The remaining notes are on the crystal's structure and ground state.", "The crystal lies 69 meV per atom above another structure of this formula, one from our own calculations in space group P2_1/m."]}, "run_times": {"this_property": ["Our DFT code, r²SCAN single point with Bader charges (4 atoms, 13×13×13 k-mesh): 5 s on 4 vCPUs (AMD EPYC)."]}}